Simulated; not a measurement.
{"formula": "WMoCr2", "space_group": "P4/mmm", "property": "relaxed structure and formation energy", "method": {"name": "r²SCAN", "program": "dft", "known_error": "On magnetic metals in our tests, it missed measured formation enthalpies by 0.08 eV per atom and volumes by 2% on average. Its competing phases and elements may have used any of our builds. Put on one zero, their energies agreed within 0.13 meV per atom in nine of ten, but about one magnetic run in fifty ended in another state."}, "notes": ["A learned potential took the relaxation's first steps, and DFT finished it. No distortion of lower symmetry was looked for, except any that an order of spins or orbitals brings, so the crystal may be unstable against one.", "The values with spin–orbit coupling rest on a further run, with no atom moved and the spins started along c. All the others leave it out.", "The hull is built from a list of measured and predicted phases of these elements, in the same method. Most of those were relaxed by a learned potential and then loosely by DFT, which in a few left the potential's cell as it was.", "In our tests the cohesive energies of 22 transition metals missed by 0.4 eV per atom on average, and a compound carries its elements' errors in proportion.", "The states at the Fermi level are averaged over about 0.1 eV.", "The formation energy is relative to bcc W, bcc Mo and antiferromagnetic bcc Cr.", "r²SCAN puts the magnetic metals Cr, Fe and Co too low in energy beside many of their compounds, so one that has been made can seem unstable, most of all where that element is among its competing phases. In our tests, the formation energies of CoSb, Co₂P, Zr₂Co, HfCo₂, FeGe, FeSi and Cr₃Si lay about 0.1 to 0.2 eV per atom above measured ones, but those of Pt's alloys with Cr or Fe (CrPt₃, FePt, FePt₃ and Fe₃Pt) lay about as far below."], "caution": "Some of these results are doubtful; see the notes after them.", "structure": {"cell": {"a": 3.009, "c": 6.02}, "sites": [["W", "1a", 0, 0, 0], ["Mo", "1b", 0, 0, 0.5], ["Cr", "2h", 0.5, 0.5, 0.2507]], "relaxed_in": "r²SCAN", "before_relaxation": {"source": "a calculated one from the Alexandria database", "space_group": "P4/mmm", "cell": {"a": 3.025, "c": 6.052}, "sites": [["W", "1a", 0, 0, 0], ["Mo", "1b", 0, 0, 0.5], ["Cr", "2h", 0.5, 0.5, 0.251]]}}, "values": {"formation_energy_eV_per_atom": 0.163, "energy_above_hull_meV_per_atom": 167, "cohesive_energy_eV_per_atom": 4.98, "band_gap_eV": 0.0, "states_at_fermi_level_per_eV_per_atom": 0.46, "unenhanced_sommerfeld_coefficient_mJ_per_K2_per_mol_of_atoms": 1.08, "density_g_per_cm3": 11.69, "volume_Å3_per_atom": 13.63, "magnetic_order": "ferrimagnetic", "kind_of_order_is_decided_in_this_method": false, "net_moment_μB_per_formula_unit": 0.27, "formation_energy_with_spin_orbit_eV_per_atom": 0.168, "band_gap_with_spin_orbit_eV": 0.0, "states_at_fermi_level_with_spin_orbit_per_eV_per_atom": 0.46, "dimensions_of_bonding": 3, "is_polar": false, "nearest_neighbours_Å": {"Mo–Cr": 2.6, "W–Cr": 2.61}, "neighbours": {"W": "8 Cr at 2.61 Å, 4 W at 3.01 Å and 2 Mo at 3.01 Å", "Mo": "8 Cr at 2.60 Å, 4 Mo at 3.01 Å and 2 W at 3.01 Å", "Cr": "4 Mo at 2.60 Å, 4 W at 2.61 Å and 6 Cr (1 at 3.00, 4 at 3.01 and 1 at 3.02 Å)"}, "lowest_mixture_of_other_formulas": [{"formula": "WMo", "space_group": "Pm-3m", "share_of_atoms": 0.5, "formation_energy_eV_per_atom": -0.008, "structure_is_from": "OQMD"}, {"formula": "Cr", "share_of_atoms": 0.5}], "energy_above_that_mixture_meV_per_atom": 167}, "notes_on_the_results": {"notes": ["Another order lies about as low in the rougher runs, and the net moment is small, so the kind of order isn't decided.", "Another structure of this formula, one built by analogy with a form of V₂WMo, in space group Fm-3m, lies 2 meV per atom above the crystal, which counts as a tie, and has nearly the same volume.", "DFT often gives a metal weak moments that the real one lacks, so this one's may not be real."]}, "run_times": {"relaxation_and_ground_state": ["The learned potential PET-OMat, first guess at the structure, which DFT may not use (4 atoms): 15 s on 4 vCPUs (AMD EPYC).", "r²SCAN single point, 2 runs (4 atoms, spin-polarised): 13 s (486 k-points, light settings) and 15 s (192 k-points) on 4 vCPUs (Intel Xeon).", "r²SCAN relaxation, 5 runs (4 atoms): from 12 s (648 k-points, 5 steps) to 35 s (648 k-points, spin-polarised, 5 steps) on 4 vCPUs (Intel Xeon), summing to 2.0 min.", "r²SCAN relaxation, 3 runs (4 atoms, 3,872 k-points, 5 steps): from 7 s to 25 s (spin-polarised) on 16 vCPUs, summing to 55 s.", "r²SCAN single point, 25 runs (light settings): from 5 s (4 atoms, 512 k-points) to 33 s (8 atoms, 243 k-points, spin-polarised) on 4 vCPUs (Intel Xeon), summing to 6.0 min.", "r²SCAN single point with band energies (4 atoms, 3,872 k-points, bands at 364 k-points, spin-polarised): 14 s on 16 vCPUs (Intel Xeon).", "r²SCAN single point with density of states (4 atoms, 2,744 k-points, spin-polarised): 24 s on 4 vCPUs (Intel Xeon).", "r²SCAN+SOC single point with density of states (4 atoms, 2,744 k-points): 43 s on 16 vCPUs (Intel Xeon).", "Together these used 66 vCPU-minutes."]}}